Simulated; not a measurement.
{"formula": "BaSrAg2As2", "space_group": "P-3m1", "property": "quasiparticle band gap", "method": {"name": "G₀W₀ from HSE06 with the DFT code's correction for the incomplete basis, without phonons or spin–orbit coupling, but for the values that name the coupling", "program": "The DFT code, with the basis correction from", "known_error": "In our tests on 27 compounds of Ag, G₀W₀ from HSE06 with the basis correction and the self-energy's diagonal alone missed 14 measured band gaps by 0.3 eV on average (by 11% in the median) and by 0.8 at worst, and was too wide in 13 and too narrow in 1. It lay from 0.01 eV above to 1.25 eV above the 13 measured optical gaps, which excitons can lower, and differed from them by 20% in the median. Spin–orbit coupling was included in 1 of those tests."}, "notes": ["For the gap with spin–orbit coupling, each band edge is moved as the coupling moves it in r²SCAN."], "values": {"band_gap_eV": 0.77, "gap_type": "direct", "valence_top_at": "Γ", "conduction_bottom_at": "Γ", "least_direct_gap_eV": 0.77, "numerical_error_eV": 0.26, "quasiparticle_weight_at_valence_top": 0.76, "quasiparticle_weight_at_conduction_bottom": 0.77, "gap_between_the_same_states_in_HSE06_eV": 0.58, "gap_between_the_same_states_with_bare_exchange_eV": 5.2, "band_gap_with_spin_orbit_eV": 0.72, "least_direct_gap_with_spin_orbit_eV": 0.72}, "structure": {"cell": {"a": 4.565, "c": 8.581}, "sites": [["Ba", "1a", 0, 0, 0], ["Sr", "1b", 0, 0, 0.5], ["Ag", "2d", "1/3", "2/3", 0.2671], ["As", "2d", "1/3", "2/3", 0.7402]], "relaxed_in": "r²SCAN+rVV10", "starting_structure": "a calculated one from the Open Quantum Materials Database"}, "ground_state": {"method": "r²SCAN+rVV10", "program": "dft", "energy_above_hull_meV_per_atom": 0, "band_gap_eV": 0.28, "magnetic_order": "none"}, "notes_on_the_results": {"notes": ["On 108 k-points, with the screening and the empty bands cut off at 100 eV, G₀W₀'s gap is an unconverged 0.59 eV between the final edge states. Extrapolating the mesh, from 64 and 108 points, changes that by +0.06 eV. The DFT code's own correction for the incomplete basis, taken from two further runs on that finer mesh, one without it and one with it and with the program's own choice of bands and screening cutoff, changes it by +0.12 eV. The numerical error is about ±0.26 eV, mostly from the basis. The basis's share of that error isn't measured for this crystal, but is taken as 40% of the correction, and at least 0.25 eV.", "The compact d levels of Ag converge very slowly with the basis in GW, so where they form a band edge, the gap rests on the DFT code's correction for that basis, and may be off by a few tenths of an eV.", "With the coupling, r²SCAN's least direct gap is 0.26 eV. Its bands are taken not to be inverted, since the states on the gap's two sides don't exchange their weights on the elements.", "As is usual, this G₀W₀ takes only the self-energy's diagonal, and linearises the quasiparticle equation. The weights Z are from the runs without the basis correction.", "The DFT code gives the quasiparticle levels and their correction for the basis, and our own scripts extrapolate them in k-points and interpolate them onto a denser mesh of k-points."]}, "run_times": {"this_property": ["G₀W₀@HSE06 quasiparticle energies with their ground state, 2 runs (6 atoms, 396 bands, 100 eV screening cutoff): 32 s (4×4×4 k-mesh) and 48 s (108 k-points) on 16 vCPUs (Intel Xeon).", "r²SCAN+rVV10 single point with band energies (6 atoms, 196 k-points, bands at 24 k-points): 15 s on 4 vCPUs (Intel Xeon).", "G₀W₀@HSE06 quasiparticle energies without the basis correction, with their ground state (6 atoms, 108 k-points, 396 bands, 100 eV screening cutoff): 4.5 min on 4 vCPUs (Intel Xeon).", "G₀W₀@HSE06 quasiparticle energies with the basis correction, with their ground state (6 atoms, 108 k-points, 255 bands, 100 eV screening cutoff): 4.2 min on 4 vCPUs (Intel Xeon).", "r²SCAN single point, 2 runs (6 atoms): 4 s (75 k-points) and 11 s (320 k-points) on 4 vCPUs (AMD EPYC).", "r²SCAN single point with band energies, 2 runs (6 atoms, 196 k-points): 9 s (bands at 25 k-points) and 20 s (bands at 117 k-points) on 4 vCPUs (AMD EPYC).", "r²SCAN+SOC single point with band energies (6 atoms, 144 k-points, with a search for the band edges over many further k-points): 9 s on 16 vCPUs (Intel Xeon).", "r²SCAN+SOC single point with band energies (6 atoms, 144 k-points, bands at 9 k-points): 33 s on 4 vCPUs (Intel Xeon).", "r²SCAN single point with band energies (6 atoms, 144 k-points, bands at 9 k-points): 18 s on 4 vCPUs (Intel Xeon).", "Together these used 66 vCPU-minutes."]}}